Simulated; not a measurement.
{"formula": "Zn15Ga", "space_group": "P-6m2", "property": "relaxed structure and formation energy", "method": {"name": "r²SCAN", "program": "dft", "known_error": "On alloys and other crystals with few anions or none in our tests, it missed measured formation enthalpies by 0.05 eV per atom and volumes by 1.5% on average. Its competing phases and elements may have used any of our builds. Put on one zero, their energies agreed within 0.13 meV per atom in nine of ten, but about one magnetic run in fifty ended in another state."}, "notes": ["The hull is built from a list of measured and predicted phases of these elements, in the same method. Most of those were relaxed by a learned potential and then loosely by DFT, which in a few left the potential's cell as it was.", "The states at the Fermi level are averaged over about 0.1 eV.", "A label such as Zn1 counts that element's sites, in the structure's order.", "The formation energy is relative to hcp Zn and α-Ga."], "caution": "Some of these results are doubtful; see the notes after them.", "structure": {"cell": {"a": 5.202, "c": 10.078}, "sites": [["Zn", "1a", 0, 0, 0], ["Zn", "2h", "1/3", "2/3", 0.2563], ["Zn", "3j", 0.4994, 0.5006, 0], ["Zn", "3k", 0.5004, 0.4996, 0.5], ["Zn", "6n", 0.8331, 0.1669, 0.2444], ["Ga", "1b", 0, 0, 0.5]], "relaxed_in": "r²SCAN", "before_relaxation": {"source": "a calculated one from the Alexandria database", "space_group": "P-6m2", "cell": {"a": 5.369, "c": 9.873}, "sites": [["Zn", "1a", 0, 0, 0], ["Zn", "2h", "1/3", "2/3", 0.2513], ["Zn", "3j", 0.4994, 0.5006, 0], ["Zn", "3k", 0.5004, 0.4996, 0.5], ["Zn", "6n", 0.8325, 0.1675, 0.2437], ["Ga", "1b", 0, 0, 0.5]]}}, "values": {"formation_energy_eV_per_atom": 0.018, "energy_above_hull_meV_per_atom": 18, "cohesive_energy_eV_per_atom": 1.54, "band_gap_eV": 0.0, "states_at_fermi_level_per_eV_per_atom": 0.2, "unenhanced_sommerfeld_coefficient_mJ_per_K2_per_mol_of_atoms": 0.46, "density_g_per_cm3": 7.39, "volume_Å3_per_atom": 14.76, "magnetic_order": "none", "dimensions_of_bonding": 3, "is_polar": false, "nearest_neighbours_Å": {"Zn–Zn": 2.59, "Zn–Ga": 2.6}, "neighbours": {"Zn1": "12 Zn (6 at 2.60 and 6 at 2.89 Å) [anticuboctahedron]", "Zn2": "12 Zn (6 at 2.60, 3 at 2.88 and 3 at 2.98 Å) [anticuboctahedron]", "Zn3": "12 Zn at 2.59 to 2.98 Å [anticuboctahedron]", "Zn4": "10 Zn at 2.59 to 2.98 Å and 2 Ga at 2.60 Å [anticuboctahedron]", "Zn5": "11 Zn (6 at 2.60, 3 at 2.89 and 2 at 2.98 Å) and 1 Ga at 2.98 Å [anticuboctahedron]", "Ga": "12 Zn (6 at 2.60 and 6 at 2.98 Å) [anticuboctahedron]"}, "lowest_mixture_of_other_formulas": [{"formula": "Zn", "share_of_atoms": 0.938}, {"formula": "Ga", "share_of_atoms": 0.062}], "energy_above_that_mixture_meV_per_atom": 18}, "notes_on_the_results": {"notes": ["DFT reaches this structure both by itself and after a learned potential has taken the relaxation's first steps. No distortion of lower symmetry was looked for, except any that an order of spins or orbitals brings, so the crystal may be unstable against one.", "Learned potentials relaxed some other structures of this formula and put them higher, and DFT didn't calculate them, so one may still be lower.", "The relaxed crystal is itself among the listed phases, one from Alexandria.", "No lower state came from starting with parallel spins."]}, "run_times": {"relaxation_and_ground_state": ["The learned potential PET-MAD, first guess at the structure, which DFT may not use (16 atoms): 10 s on 4 vCPUs (AMD EPYC).", "r²SCAN single point, 5 runs (16 atoms): from 17 s (196 k-points, light settings) to 28 s (196 k-points, spin-polarised, light settings) on 4 vCPUs (AMD EPYC), summing to 1.9 min.", "r²SCAN single point (16 atoms, 1,183 k-points): 17 s on 16 vCPUs (AMD EPYC).", "r²SCAN relaxation, 4 runs (16 atoms): from 21 s (196 k-points, 10 steps) to 52 s (1,183 k-points, 7 steps) on 16 vCPUs (AMD EPYC), summing to 2.1 min.", "r²SCAN relaxation, 2 runs (16 atoms, 75 k-points): 15 s (4 steps) and 22 s (7 steps) on 4 vCPUs (AMD EPYC).", "r²SCAN single point with band energies (16 atoms, 256 k-points, bands at 108 k-points): 21 s on 16 vCPUs (AMD EPYC).", "Together these used 55 vCPU-minutes."]}}